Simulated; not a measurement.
{"formula": "Cs2Cu(CO3)2", "space_group": "Fdd2", "property": "relaxed structure and formation energy", "method": {"name": "r²SCAN", "program": "dft", "known_error": "On oxides and halides in our tests, it missed measured formation enthalpies by 0.07 eV per atom and volumes by 1% on average. Its competing phases and elements may have used any of our builds. Put on one zero, their energies agreed within 0.13 meV per atom in nine of ten, but about one magnetic run in fifty ended in another state."}, "notes": ["A learned potential took the relaxation's first steps, and DFT finished it. No distortion of lower symmetry was looked for, except any that an order of spins or orbitals brings, so the crystal may be unstable against one.", "The hull is built from a list of measured and predicted phases of these elements, in the same method. Most of those were relaxed by a learned potential and then loosely by DFT, which in a few left the potential's cell as it was.", "In our tests the cohesive energies of 22 transition metals missed by 0.4 eV per atom on average, and a compound carries its elements' errors in proportion.", "A label such as O1 counts that element's sites, in the structure's order.", "The formation energy is relative to bcc Cs, fcc Cu, graphite and O₂ molecules.", "Our list of phases has no other structure of this formula, so none was compared.", "r²SCAN can choose the wrong magnetic order, or give one to a crystal that really has none."], "caution": "Some of these results are doubtful; see the notes after them.", "structure": {"cell": {"a": 12.256, "b": 17.932, "c": 6.986}, "sites": [["Cs", "16b", 0.0813, 0.2006, 0], ["Cu", "8a", 0, 0, 0.3142], ["C", "16b", 0.0889, 0.1283, 0.4902], ["O", "16b", 0.065, 0.0992, 0.6485], ["O", "16b", 0.082, 0.0911, 0.3298], ["O", "16b", 0.1196, 0.1975, 0.4729]], "relaxed_in": "r²SCAN", "before_relaxation": {"source": "a guess, made by putting other elements into another crystal's structure, and relaxing or resizing it with learned potentials", "space_group": "Fdd2", "cell": {"a": 12.282, "b": 18.041, "c": 6.964}, "sites": [["Cs", "16b", 0.0827, 0.2012, 0], ["Cu", "8a", 0, 0, 0.3129], ["C", "16b", 0.0906, 0.1276, 0.4882], ["O", "16b", 0.0669, 0.1002, 0.6485], ["O", "16b", 0.0821, 0.0897, 0.3286], ["O", "16b", 0.1232, 0.1956, 0.4647]]}}, "values": {"formation_energy_eV_per_atom": -1.594, "energy_above_hull_meV_per_atom": 0, "cohesive_energy_eV_per_atom": 5.01, "band_gap_eV": 1.5, "gap_is_direct": false, "least_direct_gap_eV": 1.56, "density_g_per_cm3": 3.89, "volume_Å3_per_atom": 17.45, "magnetic_order": "antiferromagnetic", "kind_of_order_is_decided_in_this_method": true, "net_moment_μB_per_formula_unit": 0.0, "dimensions_of_bonding": 3, "is_polar": true, "nearest_neighbours_Å": {"C–O": 1.26, "Cu–O": 1.92, "Cs–O": 3.03}, "neighbours": {"Cs": "7 O at 3.03 to 3.34 Å [1 more O at 3.71 Å]", "Cu": "4 O (2 at 1.92 and 2 at 1.96 Å) [CuO₄, with angles of 90, 92, 142 and 174°]", "C": "3 O (1 at 1.26, 1 at 1.30 and 1 at 1.31 Å)", "O1": "1 C at 1.26 Å and 3 Cs (1 at 3.04, 1 at 3.06 and 1 at 3.08 Å)", "O2": "1 C at 1.31 Å, 1 Cu at 1.92 Å (C–O–Cu 121°) and 2 Cs at 3.03 and 3.19 Å", "O3": "1 C at 1.30 Å, 1 Cu at 1.96 Å (C–O–Cu 131°) and 2 Cs at 3.07 and 3.34 Å"}, "shortest_distances_of_other_pairs_Å": {"Cs–C": 3.66, "Cs–Cu": 3.78}, "lowest_mixture_of_other_formulas": [{"formula": "Cs2C2O5", "space_group": "P2_1", "share_of_atoms": 0.818, "formation_energy_eV_per_atom": -1.755, "structure_is_from": "our own calculations"}, {"formula": "CuO", "space_group": "C2/c", "share_of_atoms": 0.182, "formation_energy_eV_per_atom": -0.771, "structure_is_from": "the Materials Project"}], "energy_above_that_mixture_meV_per_atom": -18}, "notes_on_the_results": {"notes": ["Through its 4 O, Cu shares corners with 4 C. Through its 3 O, C shares corners with 2 Cu. That count leaves out Cs.", "The relaxed crystal is itself among the listed phases, one built by analogy with a form of K₂CuC₂O₆.", "The band gap is indirect, from the zone-boundary point k = (1, 0, 0) to the zone-boundary point k = (0, 1, 0). The least direct gap lies at a point near k = (1, 0, 0.36). Here k is in the reciprocal axes of the conventional cell.", "Without a U, the gap in r²SCAN of a compound with moments on an open d shell can be several times too narrow."]}, "run_times": {"relaxation_and_ground_state": ["The learned potential PET-MAD, first guess at the structure, which DFT may not use (22 atoms): 10 s on 4 vCPUs (Intel Xeon).", "r²SCAN single point, 3 runs (22 atoms, 32 k-points): from 20 s (light settings) to 42 s (spin-polarised) on 4 vCPUs (Intel Xeon), summing to 99 s.", "r²SCAN single point, 8 runs (spin-polarised): from 9 s (44 atoms, 16 k-points, light settings) to 87 s (22 atoms, 192 k-points) on 16 vCPUs, summing to 4.6 min.", "r²SCAN relaxation (22 atoms, 75 k-points, spin-polarised, 6 steps): 35 s on 16 vCPUs (Intel Xeon).", "r²SCAN single point with band energies, 2 runs (22 atoms, 108 k-points, spin-polarised): 29 s (bands at 30 k-points) and 37 s (bands at 62 k-points) on 16 vCPUs (AMD EPYC).", "Together these used 1.8 vCPU-hours."]}}